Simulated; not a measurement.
{"formula": "Nb2Ru3Si2", "space_group": "R3m", "property": "electric field gradients and quadrupole couplings", "method": {"name": "r²SCAN", "program": "dft", "known_error": "In our tests on 74 crystals, 83 quadrupole couplings of various elements lay typically 10% from the measured ones, and within 25% four times in five, though small ones can be far off."}, "notes": ["The gradients are for atoms at rest. Vzz is the tensor's principal value of largest size. A coupling is the size of eQVzz/h, for the isotope's tabulated quadrupole moment Q (Stone, IAEA, INDC(NDS)-0833, 2021). A site's number counts its element's sites in the structure's order.", "The remaining notes are on the crystal's structure and ground state.", "In an intermetallic compound, boride, carbide or silicide of a transition metal, the gap in r²SCAN can be too wide as well as too narrow."], "values": {"sites": {"Nb1": {"Vzz_1e21_V_per_m2": -11.4, "asymmetry": 0.0, "Vzz_axis": "along c (towards a neighbouring Ru)", "isotope": "93Nb", "quadrupole_coupling_size_MHz": 88.2, "highest_NQR_line_MHz": 14.7}, "Nb2": {"Vzz_1e21_V_per_m2": 10.3, "asymmetry": 0.0, "Vzz_axis": "along c (towards a neighbouring Ru)", "isotope": "93Nb", "quadrupole_coupling_size_MHz": 79.5, "highest_NQR_line_MHz": 13.2}, "Ru1": {"Vzz_1e21_V_per_m2": 2.47, "asymmetry": 0.0, "isotope": "101Ru", "quadrupole_coupling_size_MHz": 27.5, "highest_NQR_line_MHz": 8.24}, "Ru2": {"Vzz_1e21_V_per_m2": -0.4, "asymmetry": 0.0, "isotope": "101Ru", "quadrupole_coupling_size_MHz": 4.45, "highest_NQR_line_MHz": 1.34}, "Ru3": {"Vzz_1e21_V_per_m2": -1.55, "asymmetry": 0.0, "isotope": "101Ru", "quadrupole_coupling_size_MHz": 17.3, "highest_NQR_line_MHz": 5.19}, "Si1": {"Vzz_1e21_V_per_m2": 2.16, "asymmetry": 0.0}, "Si2": {"Vzz_1e21_V_per_m2": -1.26, "asymmetry": 0.0}}}, "structure": {"cell": {"a": 4.24, "c": 20.675}, "sites": [["Nb", "3a", 0, 0, 0], ["Nb", "3a", 0, 0, 0.4889], ["Ru", "3a", 0, 0, 0.1217], ["Ru", "3a", 0, 0, 0.6185], ["Ru", "3a", 0, 0, 0.871], ["Si", "3a", 0, 0, 0.2504], ["Si", "3a", 0, 0, 0.7412]], "relaxed_in": "r²SCAN", "starting_structure": "a calculated one from the Open Quantum Materials Database"}, "ground_state": {"method": "r²SCAN", "program": "dft", "energy_above_hull_meV_per_atom": 45, "magnetic_order": "none"}, "notes_on_the_results": {"notes": ["By Löwdin's projections, Nb1's d orbitals hold 4.08 electrons, and dxy + dx²−y² − (dxz + dyz)/2 − dz² is −0.10, with z along the axis of Vzz; Nb2's d orbitals hold 4.09 electrons, and dxy + dx²−y² − (dxz + dyz)/2 − dz² is +0.10, with z along the axis of Vzz. These counts move charge from anions to cations, so they compare only between sites with like neighbours, and to about 0.03 electron. A positive imbalance makes Vzz more positive, but uneven p orbitals, which aren't counted, often outweigh it."]}, "run_times": {"this_property": ["r²SCAN single point with electric field gradients (7 atoms, 392 k-points): 11 s on 4 vCPUs (AMD EPYC).", "r²SCAN single point (7 atoms, 392 k-points): 13 s on 4 vCPUs (AMD EPYC).", "Together these used 96 vCPU-seconds."]}}